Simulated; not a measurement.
{"defect": "a vacancy of N", "passivant": "2 F", "place": "1.4 Å into the GaN from interface 1, the Ga face, (0001), of GaN under Si₃N₄", "stack": "Si₃N₄ on the polar faces of GaN", "series": ["the passivants of one N vacancy (at N133, a vacancy of N) in a stack of Si₃N₄ on the polar faces of GaN, by the passivant", "2 F, at the vacancy that N133 leaves in a stack of Si₃N₄ on the polar faces of Al₀.₂₅Ga₀.₇₅N, and in stacks of the same bonding, by the channel's share of Al"], "model": "The clean cell has 292 atoms and is 11.5 × 11.5 Å in the plane. It repeats 12 Å of GaN and 11 Å of amorphous Si₃N₄, with no vacuum. In the plane the GaN has r²SCAN's lattice constant (a = 3.184 Å). The film is one small network of about 3.0 g/cm³, which stands in for the glass. 10% of its atoms are H, which its band edges and permittivity leave out. Interface 1 has 13 Ga–N bonds to the film. Interface 2 has seven N–Si bonds to the film, with three threefold N atoms left unbonded to it. Both faces' bonding was chosen by counting electrons, to fill every bond and to offset the crystal's polarisation. In r²SCAN the highest filled level, which lies mostly on N in the film, is 0.4 eV over the channel's valence edge. The cell has one twofold N atom, five fourfold N atoms and one fivefold Si atom. The cell is one of 48 networks that were annealed by switching bonds under a model of springs, with 21 H atoms on chosen sorts of site. The learned potential PET-MAD relaxed the lowest, and r²SCAN chose among eight for a low energy, a clean gap, a small field in the channel and a usual density. The cell was aged until 47 anneals and pushes with PET-MAD proposed nothing that r²SCAN put 0.01 eV lower. r²SCAN then relaxed its atoms and its period. A real interface has many local structures, and this is only one.", "method": "Plane-wave PAW DFT in our DFT code, with waves that fade out about a cutoff of 510 eV and end at 561, the one k-point (¼, ¼, ¼) and 0.01 eV of Gaussian smearing. The meta-GGA r²SCAN and the screened hybrid HSE06 each relaxed all the atoms, at a fixed lattice. The learned potential PET-MAD, which knows no charge, relaxed 86 starts of the bare defect and 64 with the passivant, and proposed their forms. Rough neutral single points, and then the relaxed states' orbitals, suggested which charges could be stable with the Fermi level between about 0.0 and 4.8 eV on HSE06's scale below. No charge past ±4 was tried, nor past ±2 in a cell that differs from the clean one only by an O atom or an added H. r²SCAN relaxed the likeliest forms, and any that were built by rule, with the charge +3, +2, +1, 0, −1, −2, −3 or −4 when bare and +1 or 0 with the passivant. In each charge that the bare defect or the passivated one held, it also relaxed any new form among the lowest two that another learned potential found from those forms and 32 or more distortions. For the bare and the passivated defect that search had two rounds, whose starts and forms are counted together, repeats included. The second had more and other distortions, and handed up to twice as many forms to r²SCAN. HSE06 relaxed the lowest of them, and further starts. Each charge's lowest state was then solved again with a free spin and a search for lower electronic states. A charge counts only if it stays at the defect, and its periodic images are removed by this study's own solution of Komsa and Pasquarello's model for layered dielectrics. The single points are only of the charges that HSE06 holds. So small a cell can't show a shallow level. A layer's band edges are calculated apart, in the same functional on a k-mesh, and lined up by the potential at its inner atoms. They are the bulk material's, and lack a thin layer's confinement, though a monolayer's are those of the lone sheet. A crystal's have r²SCAN's shift from spin–orbit coupling, which nothing else has, and a glass's lie in the tails of its bands. No energy has vibrations or temperature.", "known_errors": "Against 10 measured activation energies of H₂'s reaction with dangling bonds and of the H's loss, with zero-point terms, HSE06 was 0.35 eV off on average (16% of their size). That missed our marks, but beat predicting no change between like cases. The others' mean misses were: HISS 0.36 eV (17%), r²SCAN 0.39 eV (18%). At the Si and Ge of a channel, its barriers counted from H₂ in the gas were on average 0.33 eV too low (21%), and its energies to free an H atom 0.48 eV too high (18%). Some of the measured barriers count from H₂ dissolved in the oxide, which could move that first error by 0.1 eV (6%) either way. Those are all in Si, SiGe, SiC or SiO₂, and no other material's, passivant's or step's energy was checked. r²SCAN's anharmonic X–H stretches were on average 2.6% from 12 measured ones, some of them on free surfaces. That failed our check, as it did no better between like cases than predicting no change. Against 10 measured levels of dangling bonds at Si and SiC under SiO₂, HSE06 was 0.58 eV off on average (28% of the gap). That failed our check, as it did no better between like cases than predicting no change. On Si its +1/0 levels were on average 0.31 eV too low (28%), and its 0/−1 levels 0.13 eV too high (12%). On SiC those of a C adatom over a second-layer C, which may not be the measured centre, were 2.01 eV too high (62%). On the hollow site, which was tried afterwards, its +1/0 level was 0.43 eV too low (13%), and its 0/−1 level 0.92 eV too high (28%). Against 46 measured levels of main-group defects in bulk crystals, placed in the middle of such stacks' channels, HSE06 gave a value for 43, and was 0.13 eV off on average (7% of the gap). That missed our marks, but beat predicting no change between like cases. Against 24 measured levels of transition metals placed likewise, HSE06 was 0.18 eV off on average (13% of the gap). That passed our check. Against 9 measured levels in insulators, which are less surely assigned, HSE06 gave a value for 7, and was 0.54 eV off on average (8% of the insulator's calculated gap), mostly too low. That missed our marks, but beat predicting no change between like cases. Against 36 measured valence offsets at insulators, HSE06 was 0.73 eV off on average (36% of their size), mostly too low. That missed our marks, but beat predicting no change between like cases. HSE06's isotropic hyperfine couplings were a median of 22% from 9 measured ones. That missed our marks, but beat predicting no change between like cases. This stack's HSE06 barrier for holes from amorphous Si₃N₄ into GaN, at its (0001) face, is 0.10 eV (23%) over the median of 4 laboratories' measurements, which span 1.6 eV. This stack's HSE06 barrier for holes from GaN into amorphous Si₃N₄, at its (000-1) face, is 0.51 eV (11% of the latter layer's calculated gap) under the median of 2 laboratories' measurements. At the nitride's K centre (a dangling bond on Si with three N behind it), HSE06 had the neutral's spin on that Si, as measured, at 6 of 6 sites, and the measured negative U at 2 of 6 sites (with no value at 1). The mean of its two levels was 1.22 eV too low (27% of the gap). This is no independent check. A 4×4 k-mesh moved r²SCAN's formation energies of seven defects by up to 0.03 eV (about 1%) in a stack on Si that is 12 Å wide, and a Si vacancy's by 0.18 eV (about 5%) in one of 11 Å. The search for forms had one round unless the method says two, and it can miss a lower one, above all in a glass. After one round, a harder search put some charge over 0.1 eV lower in r²SCAN in 18 of 70 random defects, by 0.55 eV on average (19% of those formation energies) and up to 1.3. After two, a third round did so in 8 of 50 others, by 0.47 eV on average (23% of those formation energies) and up to 1.0. A state with fewer than two unpaired electrons had our DFT code's light search for lower electronic states, and its standard one lowered none of 180 such states. In 139 defects, VASP's r²SCAN levels on the same structures differed by 0.02 eV on average (0.8% of the first layer's HSE06 gap). In 73 cases drawn at random, a wider search from another seed found a passivated form over 0.1 eV lower in r²SCAN for 21, by up to 3.44 eV (74% of its binding energy). In 69 cases, VASP's r²SCAN binding energy on the same structures differed by 0.03 eV on average (0.5%).", "notes": ["The lone interstitial: In HSE06's charge +1 it brings the new bonds N5–Ga50, Ga50–F293 and N65–F293. In HSE06's charge −1 it brings the new bonds Ga50–F293, Ga51–F293 and Ga56–F293.", "In HSE06 the valence band of amorphous Si₃N₄ reaches into the gap of GaN, to 0.54 eV, so a level or a Fermi level under that lies in that band.", "With the passivant: In charge +1 the atoms ended in different forms in HSE06 and r²SCAN, so part of their difference is one of structure.", "With the passivant: In HSE06's charge +1, 0 and −1 one of the stack's own H atoms has left its bond (N155–H156), which makes another defect. Its energy and levels include that reaction.", "With the passivant: At a level outside the gap of GaN, one of the two charges would in time give its carrier to those bands. It stays at the defect here, since this thin cell's gap is wider or its own atoms hold it."], "conventions": "Edges, levels and orbitals count from each functional's own valence edge of GaN, where that layer comes nearest to the bare defect, though a lone interstitial inside that layer counts from the edge at its own place. A built-in field makes that edge vary with depth, which moves any energy that changes the charge. A binding energy is what it takes to remove the passivant, and a reaction energy is negative where passivation gives energy off. An energy at an edge or at mid-gap has the Fermi level there in GaN, and each defect in its lowest held charge. Atoms keep their numbers in the clean stack, added ones follow those, and z runs across the layers. Each near atom is at its periodic image nearest the defect, so a bond may cross the cell's edge. An IAO charge is an atom's charge in our DFT code's intrinsic atomic orbitals.", "band_edges_eV": {"HSE06": {"GaN": {"valence": 0.0, "conduction": 3.21}, "amorphous Si₃N₄": {"valence": 0.54, "conduction": 4.98}}, "HISS": {"GaN": {"valence": 0.0, "conduction": 4.06}, "amorphous Si₃N₄": {"valence": 0.44, "conduction": 5.71}}, "TASK": {"GaN": {"valence": 0.0, "conduction": 3.11}, "amorphous Si₃N₄": {"valence": 0.62, "conduction": 5.13}}, "r²SCAN": {"GaN": {"valence": 0.0, "conduction": 2.36}, "amorphous Si₃N₄": {"valence": 0.6, "conduction": 4.15}}, "G₀W₀ from HSE06, in the bulk crystal, on HSE06's scale, with no like correction to the defect's levels": {"known_error": "G₀W₀'s edges aren't shown to be better than the hybrids'. It has no vertex terms or vibrations, its gap of Si is 1.41 eV, or 26% over the 1.12 measured at room temperature, and a start from r²SCAN made seven crystals' gaps 6 to 15% narrower.", "GaN": {"valence": -0.8, "conduction": 3.11}}}, "binding_energy_eV": {"against 2 free F atoms": {"with both in charge +1": {"HSE06": 8.59, "HISS": 9.0, "r²SCAN": 9.24}, "with both in charge 0": {"HSE06": 8.26, "HISS": 8.68}, "with both in charge −1": {"HSE06": 8.69, "HISS": 9.12}, "at the valence edge": {"HSE06": 7.7, "HISS": 7.27, "r²SCAN": 9.24}, "at mid-gap": {"HSE06": 8.59, "HISS": 9.0, "r²SCAN": 9.25}, "at the conduction edge": {"HSE06": 8.69, "HISS": 9.12, "r²SCAN": 9.24}}, "against 2 separate atoms of interstitial F, as found at one place 4.9 Å into the GaN": {"at the valence edge, where HSE06 gives that the charge +1": {"HSE06": 5.95, "r²SCAN": 8.22}, "at mid-gap, where HSE06 gives that the charge −1": {"HSE06": 8.06, "r²SCAN": 7.68}, "at the conduction edge, where HSE06 gives that the charge −1": {"HSE06": 4.95, "r²SCAN": 5.32}}}, "reaction_energy_at_mid-gap_eV": {"exchanging atoms with F₂ molecules": {"HSE06": -7.04, "HISS": -7.7, "r²SCAN": -7.53}, "from 2 HF, giving off H₂": {"HSE06": -1.23, "HISS": -1.62, "r²SCAN": -1.9}}, "effect on the gap of GaN": {"bare, it has a deep level in the gap; with the passivant, it has a deep level in the gap": ["HSE06", "HISS", "TASK"], "bare, it has a deep level in the gap; with the passivant, it has the charge +1 across the gap, as a fixed charge or an ionised donor": ["r²SCAN"]}, "lowest_held_charges_as_the_Fermi_level_rises_through_that_gap": {"bare": {"HSE06": ["+3", "+1", "0", "−1"], "HISS": ["+3", "+1", "0", "−1"], "TASK": ["+1", "0", "−1"], "r²SCAN": ["+1", "0"]}, "passivated": {"HSE06": ["+1", "−1"], "HISS": ["+1", "−1"], "TASK": ["+1", "−1"], "r²SCAN": ["+1"]}}, "charge_transition_levels_eV": {"bare": {"+3/+2, which are never the lowest together in HSE06": {"HSE06": 0.53, "HISS": 0.94, "TASK": 0.04, "r²SCAN": -0.06}, "+3/+1": {"HSE06": 0.44, "HISS": 0.86, "TASK": -0.08, "r²SCAN": -0.1}, "+2/+1, which are never the lowest together in HSE06": {"HSE06": 0.36, "HISS": 0.78, "TASK": -0.2, "r²SCAN": -0.14}, "+1/0": {"HSE06": 3.02, "HISS": 3.54, "TASK": 2.6, "r²SCAN": 2.36}, "0/−1": {"HSE06": 3.2, "HISS": 3.72, "TASK": 2.79, "r²SCAN": 2.62}}, "passivated": {"+1/0, which are never the lowest together in HSE06": {"HSE06": 3.35, "HISS": 3.86, "TASK": 3.15}, "+1/−1": {"HSE06": 3.06, "HISS": 3.57, "TASK": 2.78}, "0/−1, which are never the lowest together in HSE06": {"HSE06": 2.77, "HISS": 3.28, "TASK": 2.42}}}, "agreement_of_the_functionals": {"spread_of_the_binding_energy_at_mid-gap": "0.66 eV, or 8% of HSE06's binding energy", "all_give_the_reaction_with_the_elements_one_sign": true}, "bare_at_mid-gap_in_HSE06": [{"charge": "+1", "net_spin_moment_mu_B": 0, "atoms": [{"atom": "Ga118", "bonds_angstrom": {"N102": 1.932, "N101": 1.938, "N104": 1.939}, "bond_angles_degrees": [109.3, 109.6, 111.1], "iao_charge": 0.65, "iao_charge_in_the_clean_stack": 0.85}, {"atom": "Ga147", "bonds_angstrom": {"N238": 1.904, "N131": 1.925, "N134": 1.932}, "bond_angles_degrees": [104.8, 112.1, 114.0], "iao_charge": 0.66, "iao_charge_in_the_clean_stack": 0.84}, {"atom": "Ga146", "bonds_angstrom": {"N243": 1.911, "N128": 1.919, "N130": 1.941}, "bond_angles_degrees": [107.3, 107.9, 117.5], "iao_charge": 0.71, "iao_charge_in_the_clean_stack": 0.86}, {"atom": "Ga149", "bonds_angstrom": {"N253": 1.868, "N135": 1.902, "N123": 1.912}, "bond_angles_degrees": [108.9, 113.0, 116.9], "iao_charge": 0.76, "iao_charge_in_the_clean_stack": 0.84}], "distances_across_the_defect_angstrom": {"Ga118–Ga147": 3.03, "Ga147–Ga146": 3.06, "Ga118–Ga146": 3.09, "Ga118–Ga149": 3.25, "Ga147–Ga149": 3.25, "Ga146–Ga149": 3.33}, "largest_move_of_a_host_atom_angstrom": {"within 5 Å": 0.14, "beyond": 0.04}, "localised_orbitals": [{"eV": -0.24, "spin": "both", "filling": 1.0, "share_on_the_near_atoms": 0.43, "largest_shares": {"Ga118": 0.07, "Ga147": 0.06, "Ga146": 0.06, "N238": 0.04}}, {"eV": 3.4, "spin": "both", "filling": 0.0, "share_on_the_near_atoms": 0.63, "largest_shares": {"Ga149": 0.17, "Ga146": 0.12, "N135": 0.06, "Ga147": 0.05}}, {"eV": 4.0, "spin": "both", "filling": 0.0, "share_on_the_near_atoms": 0.73, "largest_shares": {"Ga147": 0.21, "Ga146": 0.1, "Ga149": 0.09, "Ga118": 0.07}}, {"eV": 4.21, "spin": "both", "filling": 0.0, "share_on_the_near_atoms": 0.61, "largest_shares": {"Ga118": 0.2, "Ga146": 0.09, "Ga147": 0.06, "N104": 0.04}}], "included_correction_for_periodic_images_eV": 0.11}], "passivated_in_HSE06": [{"charge": "+1", "net_spin_moment_mu_B": 0, "atoms": [{"atom": "F293", "bonds_angstrom": {"Ga118": 2.131, "Ga146": 2.166, "Ga147": 2.195}, "bond_angles_degrees": [107.2, 112.0, 112.5], "iao_charge": -0.44}, {"atom": "F294", "bonds_angstrom": {"Si229": 1.837, "Ga142": 2.067}, "bond_angles_degrees": [99.5], "iao_charge": -0.51}, {"atom": "Ga118", "bonds_angstrom": {"N102": 1.884, "N104": 1.885, "N101": 1.888, "F293": 2.131}, "bond_angles_degrees": [99.5, 100.4, 100.5, 116.0, 116.5, 118.3], "iao_charge": 0.93, "iao_charge_in_the_clean_stack": 0.85}, {"atom": "Ga147", "bonds_angstrom": {"N238": 1.856, "N134": 1.867, "N131": 1.887, "F293": 2.195}, "bond_angles_degrees": [95.2, 100.1, 102.8, 109.2, 119.3, 123.4], "iao_charge": 0.91, "iao_charge_in_the_clean_stack": 0.84}, {"atom": "Ga146", "bonds_angstrom": {"N243": 1.872, "N128": 1.873, "N130": 1.904, "F293": 2.166}, "bond_angles_degrees": [97.9, 100.3, 105.1, 111.3, 112.6, 125.0], "iao_charge": 0.94, "iao_charge_in_the_clean_stack": 0.86}, {"atom": "Ga149", "bonds_angstrom": {"N135": 1.851, "N253": 1.852, "N123": 1.884}, "bond_angles_degrees": [114.7, 115.5, 121.2], "iao_charge": 0.9, "iao_charge_in_the_clean_stack": 0.84}, {"atom": "N155", "bonds_angstrom": {"Si215": 1.724, "Si231": 1.793, "Ga150": 1.995}, "bond_angles_degrees": [86.1, 129.1, 129.6], "iao_charge": -1.03, "iao_charge_in_the_clean_stack": -0.91}, {"atom": "H156", "bonds_angstrom": {"N242": 1.017}, "iao_charge": 0.33, "iao_charge_in_the_clean_stack": 0.32}], "distances_across_the_defect_angstrom": {"Ga147–Ga146": 3.51, "Ga118–Ga146": 3.57, "Ga118–Ga147": 3.59, "Ga147–Ga149": 3.64, "Ga118–Ga149": 3.67, "Ga146–Ga149": 3.67}, "new_bonds_angstrom": {"Ga118–F293": 2.13, "Ga142–F294": 2.07, "Ga146–F293": 2.17, "Ga147–F293": 2.2, "H156–N242": 1.02, "Si229–F294": 1.84}, "broken_bonds_angstrom": {"N155–H156": 2.14}, "largest_move_of_a_host_atom_angstrom": {"within 5 Å": 1.01, "beyond": 0.07}, "included_correction_for_periodic_images_eV": 0.11, "near_atoms_angstrom": {"Ga149": [1.26, -0.54, 0.05], "F293": [-0.84, -1.2, -0.78], "N135": [1.4, 1.22, -0.52], "N253": [0.9, -0.74, 1.86], "Ga147": [-2.3, 0.23, 0.02], "Ga150": [0.03, 2.5, 0.26], "N134": [-1.67, 1.87, -0.61], "N238": [-2.13, -0.33, 1.78], "N123": [2.3, -1.9, -0.73], "Ga118": [-0.8, -1.19, -2.91], "Ga146": [-1.33, -3.14, 0.03], "N104": [0.97, -0.63, -3.22], "N243": [-0.99, -2.77, 1.83], "Ga142": [3.29, 1.65, 0.26], "N155": [-0.63, 2.97, 2.08], "F294": [2.14, 2.58, 1.71], "N102": [-2.14, 0.1, -3.24], "N131": [-3.89, -0.49, -0.7], "H156": [0.62, 1.93, 3.47], "N130": [0.07, -4.19, -0.73], "Si215": [-2.17, 2.65, 2.8], "N101": [-1.26, -2.98, -3.27], "N128": [-3.01, -3.56, -0.68], "N242": [1.49, 2.08, 3.98], "N240": [4.05, 1.23, 2.17], "Si229": [3.11, 2.13, 3.2], "N121": [3.63, 3.39, -0.58], "Ga136": [2.3, 4.7, 0.02], "Si231": [-0.73, 4.57, 2.89], "H159": [2.27, 4.87, 1.54], "N291": [3.36, 3.73, 3.75]}}, {"charge": "0", "net_spin_moment_mu_B": 1, "atoms": [{"atom": "F293", "bonds_angstrom": {"Ga146": 1.981, "Ga118": 2.005, "Ga147": 2.097}, "bond_angles_degrees": [115.4, 117.5, 126.7], "iao_charge": -0.43}, {"atom": "F294", "bonds_angstrom": {"Si229": 1.768, "Ga142": 2.119}, "bond_angles_degrees": [99.4], "iao_charge": -0.51}, {"atom": "Ga118", "bonds_angstrom": {"N104": 1.897, "N102": 1.897, "N101": 1.904, "F293": 2.005}, "bond_angles_degrees": [91.1, 94.7, 114.8, 116.2, 117.6, 117.7], "iao_charge": 0.91, "iao_charge_in_the_clean_stack": 0.85}, {"atom": "Ga147", "bonds_angstrom": {"N238": 1.871, "N134": 1.886, "N131": 1.918, "F293": 2.097}, "bond_angles_degrees": [85.8, 103.0, 107.8, 115.1, 116.3, 122.3], "iao_charge": 0.86, "iao_charge_in_the_clean_stack": 0.84}, {"atom": "Ga146", "bonds_angstrom": {"N243": 1.881, "N128": 1.886, "N130": 1.913, "F293": 1.981}, "bond_angles_degrees": [90.9, 105.4, 107.8, 110.5, 112.7, 125.7], "iao_charge": 0.93, "iao_charge_in_the_clean_stack": 0.86}, {"atom": "Ga149", "bonds_angstrom": {"N253": 1.909, "N135": 1.914, "N123": 1.965}, "bond_angles_degrees": [109.6, 110.4, 113.9], "iao_charge": 0.59, "iao_charge_in_the_clean_stack": 0.84}, {"atom": "N155", "bonds_angstrom": {"Si215": 1.723, "Si231": 1.79, "Ga150": 2.013}, "bond_angles_degrees": [86.2, 129.0, 130.0], "iao_charge": -1.03, "iao_charge_in_the_clean_stack": -0.91}, {"atom": "H156", "bonds_angstrom": {"N242": 1.017}, "iao_charge": 0.33, "iao_charge_in_the_clean_stack": 0.32}], "distances_across_the_defect_angstrom": {"Ga147–Ga149": 3.34, "Ga147–Ga146": 3.45, "Ga118–Ga149": 3.5, "Ga118–Ga147": 3.51, "Ga146–Ga149": 3.54, "Ga118–Ga146": 3.56}, "new_bonds_angstrom": {"Ga118–F293": 2.0, "Ga142–F294": 2.12, "Ga146–F293": 1.98, "Ga147–F293": 2.1, "H156–N242": 1.02, "Si229–F294": 1.77}, "broken_bonds_angstrom": {"N155–H156": 2.17}, "largest_move_of_a_host_atom_angstrom": {"within 5 Å": 1.04, "beyond": 0.08}, "hirshfeld_spins": {"Ga149": 0.34, "F293": 0.08, "N135": 0.08, "Ga147": 0.07}, "hyperfine_couplings_MHz": [{"atom": "Ga149", "isotope": "Ga-69", "isotropic": 1604.8, "principal_values": [1508.7, 1511.5, 1794.1]}, {"atom": "F293", "isotope": "F-19", "isotropic": 1293.8, "principal_values": [1201.2, 1205.6, 1474.6]}, {"atom": "Ga147", "isotope": "Ga-69", "isotropic": 64.5, "principal_values": [50.6, 51.4, 91.6]}, {"atom": "N135", "isotope": "N-14", "isotropic": 28.3, "principal_values": [23.9, 24.0, 37.0]}], "localised_orbitals": [{"eV": 2.29, "spin": "up", "filling": 1.0, "share_on_the_near_atoms": 0.66, "largest_shares": {"Ga149": 0.32, "F293": 0.12, "N135": 0.09, "N253": 0.07}}, {"eV": 3.77, "spin": "down", "filling": 0.0, "share_on_the_near_atoms": 0.4, "largest_shares": {"Ga149": 0.14, "F293": 0.07, "N135": 0.04, "Ga147": 0.04}}], "included_correction_for_periodic_images_eV": 0.0}, {"charge": "−1", "net_spin_moment_mu_B": 0, "atoms": [{"atom": "F293", "bonds_angstrom": {"Ga146": 1.92, "Ga118": 1.928, "Ga147": 2.203}, "bond_angles_degrees": [106.9, 108.1, 137.7], "iao_charge": -0.44}, {"atom": "F294", "bonds_angstrom": {"Si229": 1.631}, "iao_charge": -0.49}, {"atom": "Ga118", "bonds_angstrom": {"N104": 1.9, "N102": 1.905, "N101": 1.925, "F293": 1.928}, "bond_angles_degrees": [82.2, 95.2, 113.4, 116.5, 117.7, 127.4], "iao_charge": 0.92, "iao_charge_in_the_clean_stack": 0.85}, {"atom": "Ga147", "bonds_angstrom": {"N238": 1.927, "N134": 1.943, "N131": 2.061, "F293": 2.203, "Ga149": 2.744}, "iao_charge": 0.64, "iao_charge_in_the_clean_stack": 0.84}, {"atom": "Ga146", "bonds_angstrom": {"N243": 1.884, "N128": 1.899, "N130": 1.919, "F293": 1.92}, "bond_angles_degrees": [82.7, 101.8, 110.6, 113.0, 117.4, 126.2], "iao_charge": 0.93, "iao_charge_in_the_clean_stack": 0.86}, {"atom": "Ga149", "bonds_angstrom": {"N253": 1.952, "N135": 1.953, "N123": 2.07, "Ga147": 2.744}, "bond_angles_degrees": [95.3, 98.4, 102.5, 104.8, 107.6, 144.6], "iao_charge": 0.44, "iao_charge_in_the_clean_stack": 0.84}, {"atom": "N155", "bonds_angstrom": {"Si215": 1.721, "Si231": 1.78, "Ga150": 2.032}, "bond_angles_degrees": [86.7, 129.7, 130.4], "iao_charge": -1.04, "iao_charge_in_the_clean_stack": -0.91}, {"atom": "H156", "bonds_angstrom": {"N242": 1.015}, "iao_charge": 0.33, "iao_charge_in_the_clean_stack": 0.32}], "distances_across_the_defect_angstrom": {"Ga147–Ga149": 2.74, "Ga147–Ga146": 3.32, "Ga118–Ga147": 3.35, "Ga118–Ga149": 3.37, "Ga146–Ga149": 3.45, "Ga118–Ga146": 3.59}, "new_bonds_angstrom": {"Ga118–F293": 1.93, "Ga146–F293": 1.92, "Ga147–Ga149": 2.74, "Ga147–F293": 2.2, "H156–N242": 1.01, "Si229–F294": 1.63}, "broken_bonds_angstrom": {"N155–H156": 2.54, "Si229–N285": 2.77}, "largest_move_of_a_host_atom_angstrom": {"within 5 Å": 1.36, "beyond": 0.17}, "localised_orbitals": [{"eV": 1.83, "spin": "both", "filling": 1.0, "share_on_the_near_atoms": 0.63, "largest_shares": {"Ga149": 0.26, "Ga147": 0.16, "F293": 0.09, "N135": 0.08}}], "included_correction_for_periodic_images_eV": 0.07}], "higher_forms_with_the_passivant": {"charge +1": {"r²SCAN": [{"eV_higher": 0.46, "net_spin_moment_mu_B": 0, "new_bonds_angstrom": {"Ga118–F293": 2.0, "Ga146–F293": 1.9, "Ga147–F294": 2.03, "Ga149–F294": 1.87}}]}}, "charges_tried_and_not_held_with_the_passivant": {"r²SCAN": {"0": "an electron lay in the stack's own empty states, wholly or in part"}}, "run_times": ["r²SCAN relaxation in our DFT code, 41 runs (291 to 293 atoms): 60 to 1,066 s each on 16 vCPUs (AMD EPYC, AMD EPYC 9755, Intel Xeon).", "search of the defect's forms with the learned potential PET-MAD, 6 runs (291 to 293 atoms): 293 to 604 s each on 16 vCPUs (AMD EPYC, Intel Xeon).", "r²SCAN single point with a search for lower states in our DFT code, 6 runs (291 to 292 atoms): 124 to 235 s each on 16 vCPUs (AMD EPYC).", "r²SCAN rough single points on the proposed forms in our DFT code, 20 runs (291 to 293 atoms): 49 to 373 s each on 16 vCPUs (AMD EPYC, Intel Xeon).", "relaxations with a learned potential, and not DFT, 18 runs (291 to 293 atoms): 4 to 22 s each on one shared H100.", "HSE06 relaxation in our DFT code, 4 runs (291 to 292 atoms): 368 to 636 s each on 16 vCPUs (AMD EPYC, Intel Xeon).", "HSE06 single point with a search for lower states in our DFT code, 4 runs (292 to 293 atoms): 599 to 1,393 s each on 32 vCPUs (AMD EPYC, Intel Xeon).", "HSE06 relaxation in our DFT code, 2 runs (291 atoms): 644 to 842 s each on 32 vCPUs (Intel Xeon).", "HSE06 relaxation in our DFT code (291 atoms): 27 s on one H200.", "HSE06 single point with a search for lower states in our DFT code, 5 runs (291 atoms): 36 to 47 s each on one H200.", "HISS single point with a search for lower states in our DFT code, 5 runs (291 atoms): 49 to 59 s each on one H200.", "HISS single point with a search for lower states in our DFT code (292 atoms): 620 s on 32 vCPUs (AMD EPYC).", "TASK single point with a search for lower states in our DFT code, 6 runs (291 to 292 atoms): 135 to 681 s each on 16 vCPUs (AMD EPYC, Intel Xeon).", "r²SCAN relaxation in our DFT code, 19 runs (292 to 293 atoms): 12 to 28 s each on one H100.", "r²SCAN single point with a search for lower states in our DFT code, 4 runs (293 atoms): 13 to 25 s each on one H100.", "HSE06 relaxation in our DFT code, 7 runs (293 atoms): 19 to 49 s each on one H100.", "HSE06 single point with a search for lower states in our DFT code, 3 runs (293 atoms): 39 to 58 s each on one H100.", "HISS single point with a search for lower states in our DFT code, 3 runs (293 atoms): 53 to 74 s each on one H100.", "TASK single point with a search for lower states in our DFT code, 3 runs (293 atoms): 14 to 20 s each on one H100."]}